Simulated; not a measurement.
{"formula": "CaRuAs2", "space_group": "P4/nmm", "property": "relaxed structure and formation energy", "method": {"name": "r²SCAN", "program": "dft", "known_error": "On compounds other than oxides and halides in our tests, it missed measured formation enthalpies by 0.06 eV per atom and volumes by 1.6% on average. Its competing phases and elements may have used any of our builds. Put on one zero, their energies agreed within 0.13 meV per atom in nine of ten, but about one magnetic run in fifty ended in another state."}, "notes": ["A learned potential took the relaxation's first steps, and DFT finished it. No distortion of lower symmetry was looked for, except any that an order of spins or orbitals brings, so the crystal may be unstable against one.", "The hull is built from a list of measured and predicted phases of these elements, in the same method. Most of those were relaxed by a learned potential and then loosely by DFT, which in a few left the potential's cell as it was.", "In our tests the cohesive energies of 22 transition metals missed by 0.4 eV per atom on average, and a compound carries its elements' errors in proportion.", "The states at the Fermi level are averaged over about 0.1 eV.", "A label such as As1 counts that element's sites, in the structure's order.", "The formation energy is relative to fcc Ca, hcp Ru and black As (not its usual form).", "Our list of phases has no other structure of this formula, so none was compared."], "structure": {"origin_choice": 2, "cell": {"a": 4.022, "c": 10.09}, "sites": [["Ca", "2c", 0.25, 0.25, 0.2713], ["Ru", "2a", 0.75, 0.25, 0], ["As", "2b", 0.75, 0.25, 0.5], ["As", "2c", 0.25, 0.25, 0.8656]], "relaxed_in": "r²SCAN", "before_relaxation": {"source": "a calculated one from the Alexandria database", "space_group": "P4/nmm", "origin_choice": 2, "cell": {"a": 4.055, "c": 10.076}, "sites": [["Ca", "2c", 0.25, 0.25, 0.2693], ["Ru", "2a", 0.75, 0.25, 0], ["As", "2b", 0.75, 0.25, 0.5], ["As", "2c", 0.25, 0.25, 0.8631]]}}, "values": {"formation_energy_eV_per_atom": -0.773, "energy_above_hull_meV_per_atom": 76, "cohesive_energy_eV_per_atom": 4.3, "band_gap_eV": 0.0, "states_at_fermi_level_per_eV_per_atom": 0.37, "unenhanced_sommerfeld_coefficient_mJ_per_K2_per_mol_of_atoms": 0.88, "density_g_per_cm3": 5.92, "volume_Å3_per_atom": 20.4, "magnetic_order": "none", "dimensions_of_bonding": 3, "is_polar": false, "nearest_neighbours_Å": {"Ru–As": 2.43, "As–As": 2.84, "Ca–As": 3.06}, "neighbours": {"Ca": "8 As (4 at 3.06 and 4 at 3.16 Å)", "Ru": "4 As at 2.43 Å and 4 Ru at 2.84 Å [RuAs₄ tetrahedron]", "As1": "4 As at 2.84 Å and 4 Ca at 3.06 Å", "As2": "4 Ru at 2.43 Å and 4 Ca at 3.16 Å"}, "shortest_distances_of_other_pairs_Å": {"Ca–Ru": 3.4}, "lowest_mixture_of_other_formulas": [{"formula": "CaRu2As2", "space_group": "I4/mmm", "share_of_atoms": 0.417, "formation_energy_eV_per_atom": -0.736, "structure_is_from": "the Materials Project"}, {"formula": "CaAs", "space_group": "P-62m", "share_of_atoms": 0.333, "formation_energy_eV_per_atom": -1.288, "structure_is_from": "the Materials Project"}, {"formula": "RuAs2", "space_group": "Pnnm", "share_of_atoms": 0.25, "formation_energy_eV_per_atom": -0.451, "structure_is_from": "the Materials Project"}], "energy_above_that_mixture_meV_per_atom": 76}, "notes_on_the_results": {"notes": ["Through its 8 As, Ca shares faces with 4 Ca, edges with 4 Ca and 4 Ru, and corners with 4 Ca and 8 Ru. Through its 4 As, Ru shares edges with 4 Ca and 4 Ru, and corners with 8 Ca and 4 Ru (Ru–As–Ru 112°).", "No lower state came from starting with parallel or opposed spins."]}, "run_times": {"relaxation_and_ground_state": ["The learned potential PET-MAD, first guess at the structure, which DFT may not use (8 atoms): 14 s on 4 vCPUs (AMD EPYC).", "r²SCAN single point, 9 runs: from 8 s (8 atoms, 196 k-points, light settings) to 22 s (16 atoms, 98 k-points, spin-polarised, light settings) on 4 vCPUs (AMD EPYC), summing to 2.0 min.", "r²SCAN single point, 2 runs (16 atoms, spin-polarised, light settings): 12 s (100 k-points) and 13 s (108 k-points) on 16 vCPUs (AMD EPYC).", "r²SCAN relaxation (8 atoms, 256 k-points, 6 steps): 20 s on 4 vCPUs (AMD EPYC).", "r²SCAN relaxation (8 atoms, 576 k-points, 5 steps): 13 s on 16 vCPUs (AMD EPYC).", "r²SCAN single point with band energies (8 atoms, 294 k-points, bands at 148 k-points): 7 s on 16 vCPUs (AMD EPYC).", "Together these used 22 vCPU-minutes."]}}